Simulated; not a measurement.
{"formula": "Au2HfAl", "space_group": "Fm-3m", "property": "surface energy and work function", "of": {"face": "(1 0 0)", "termination": "half a plane of Au, with HfAl at 1.64 Å beneath it as cut"}, "method": {"name": "r²SCAN on a slab", "program": "dft", "known_error": "In our r²SCAN tests, work functions were 0.2 eV too low on average and up to 0.7 (37 faces of 16 crystals), and five elements' mean surface energies within 21% of measurement; compounds' are untested."}, "notes": ["The surface stress is rough: in our test on one face of a metal, it went from 0.8 to 1.9 N/m with the mesh and the thickness.", "The cut leaves half of one plane on each side, and a face that ends in a whole plane can have very different values.", "The cut breaks 27.8 Au–Au (3.29 Å), 18.5 Au–Al (2.85 Å), 18.5 Au–Hf (2.85 Å) and 9.3 Hf–Al (3.29 Å) bonds per nm², for the two new faces together.", "The slab is bare and stoichiometric. A learned potential (PET-OMat) chose its cut and starting positions, from which r²SCAN relaxed it. A reconstruction may have been missed, and no other thickness was tried.", "The values leave out spin–orbit coupling."], "values": {"surface_energy_J_per_m2": 1.67, "work_function_eV": 4.71, "tensile_surface_stress_averaged_over_directions_N_per_m": 1.3, "outer_atoms_move_out_from_slab_middle_A": {"Au": -0.27}}, "structure": {"cell": {"a": 6.573}, "sites": [["Au", "8c", 0.25, 0.25, 0.25], ["Hf", "4a", 0, 0, 0], ["Al", "4b", 0.5, 0.5, 0.5]], "relaxed_in": "r²SCAN", "starting_structure": "a calculated one from the Materials Project", "slab": {"atoms": 20, "thickness_A": 16.4, "surface_cell": {"a": 4.65, "b": 4.65, "gamma": 90.0}}}, "ground_state": {"method": "r²SCAN", "program": "dft", "energy_above_hull_meV_per_atom": 51, "magnetic_order": "none"}, "notes_on_the_results": {"notes": ["Another cut of this face gives 1.7 J/m², as the mean of its two sides."]}, "run_times": {"this_property": ["The learned potential PET-OMat, first guess at the structure, which DFT may not use (4 atoms): 7 s on 4 vCPUs (AMD EPYC).", "The learned potential PET-OMat, screening and relaxations of candidate slabs, 4 runs (at most 112 atoms): from 26 s (1 face) to 2.1 min (8 faces) on 16 vCPUs (AMD EPYC), summing to 3.9 min.", "r²SCAN relaxation in a fixed cell, 5 runs (cell with vacuum): from 18 s (16 atoms, 64 k-points, 6 steps) to 53 s (32 atoms, 40 k-points, 6 steps) on 16 vCPUs (AMD EPYC), summing to 2.9 min.", "r²SCAN single point, 6 runs: from 11 s (16 atoms, 144 k-points, cell with vacuum) to 48 s (32 atoms, 84 k-points, cell with vacuum) on 16 vCPUs (AMD EPYC), summing to 3.0 min.", "r²SCAN single point, 3 runs (4 atoms): from 32 s (2,592 k-points) to 52 s (3,024 k-points) on 4 vCPUs (AMD EPYC), summing to 2.0 min.", "Together these used 2.8 vCPU-hours.", "These runs were for 5 cuts of its faces together."]}}